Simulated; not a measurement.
{"formula": "Pt2Sb", "space_group": "Cmc2_1", "property": "electric field gradients and quadrupole couplings", "method": {"name": "r²SCAN", "program": "dft", "known_error": "These runs use's own PAW data, which differ from the ground state's."}, "notes": ["The gradients are for atoms at rest. Vzz is the tensor's principal value of largest size. A coupling is the size of eQVzz/h, for the isotope's tabulated quadrupole moment Q (Stone, IAEA, INDC(NDS)-0833, 2021). A site's number counts its element's sites in the structure's order.", "Spin–orbit coupling is left out, which can move the gradients at and beside Pt and Sb. In our tests it moved some heavy elements' by next to nothing, and Bi's in Bi₂Se₃ by over half."], "caution": "Some of these results are doubtful; see the notes after them.", "values": {"sites": {"Pt1": {"Vzz_1e21_V_per_m2": -11.6, "asymmetry": 0.54, "Vzz_axis": "towards a neighbouring Pt"}, "Pt2": {"Vzz_1e21_V_per_m2": 3.87, "asymmetry": 0.57, "Vzz_axis": "at 73° to its shortest bond (to Sb)"}, "Sb": {"Vzz_1e21_V_per_m2": 2.41, "asymmetry": 0.93, "isotope": "121Sb", "quadrupole_coupling_size_MHz": 31.6, "highest_NQR_line_MHz": 8.47}}}, "structure": {"cell": {"a": 3.712, "b": 11.09, "c": 5.363}, "sites": [["Pt", "4a", 0, 0.0268, 0], ["Pt", "4a", 0, 0.3636, 0.153], ["Sb", "4a", 0, 0.3155, 0.6684]], "relaxed_in": "r²SCAN", "starting_structure": "a calculated one from the Alexandria database"}, "ground_state": {"method": "r²SCAN", "program": "dft", "energy_above_hull_meV_per_atom": 57, "magnetic_order": "none"}, "notes_on_the_results": {"notes": ["By Löwdin's projections in the DFT code, Pt1's d orbitals hold 9.05 electrons, and dxy + dx²−y² − (dxz + dyz)/2 − dz² is +0.03, with z along the axis of Vzz; Pt2's d orbitals hold 9.03 electrons, and dxy + dx²−y² − (dxz + dyz)/2 − dz² is 0.00, with z along the axis of Vzz. These counts move charge from anions to cations, so they compare only between sites with like neighbours, and to about 0.03 electron. A positive imbalance makes Vzz more positive, but uneven p orbitals, which aren't counted, often outweigh it.", "The gradient at Pt1 and Pt2 is what is left of large parts that cancel.", "At Sb, a coarser mesh of k-points may change the gradient by up to a quarter, or by 0.04 × 10²¹ V/m² where it is small.", "We haven't compared a gradient at Pt1 and Pt2 with measurement, so the known error doesn't cover it.", "Where the asymmetry is near 1, Vzz's sign and axis say little.", "The remaining notes are on the crystal's structure and ground state.", "Another structure of this formula, one built by analogy with a form of PtSnSb, in space group Aea2, lies 51 meV per atom below the crystal."]}, "run_times": {"this_property": ["r²SCAN single point with electric field gradients (6 atoms, 3,888 k-points): 54 s on 4 vCPUs (AMD EPYC).", "r²SCAN single point with electric field gradients on a coarser k-mesh as a check (6 atoms, 1,728 k-points): 48 s on 4 vCPUs (Intel Xeon).", "r²SCAN single point (6 atoms, 900 k-points): 58 s on 4 vCPUs (Intel Xeon).", "Together these used 11 vCPU-minutes."]}}